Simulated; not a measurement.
{"formula": "Li2BeF4", "space_group": "R-3", "property": "relaxed structure and ground state", "method": {"name": "optB86b-vdW", "program": "VASP 6.6.1", "in_general": "The crystal is relaxed with density functional theory in VASP, a plane-wave PAW code, using optB86b-vdW, a nonlocal van der Waals functional, with spin. DFT starts from a learned potential's guess (PET-MAD or PET-OMat) where that lies near the starting structure, and from the starting structure too where the guess goes far. A few collinear magnetic orders are tried wherever a moment survives, and the relaxation keeps the starting symmetry unless such an order lowers it. All this is at 0 K, for perfectly ordered crystals, without zero-point energy, spin–orbit coupling or a Hubbard U. VASP gives the energies, forces and stresses, and our own optimiser moves the atoms and the cell, with the stress corrected for the finite cutoff."}, "structure": {"cell": {"a": 13.376, "c": 8.963}, "sites": [["Li", "18f", 0.0169, 0.2073, 0.0853], ["Li", "18f", 0.0212, 0.2152, 0.4188], ["Be", "18f", 0.0155, 0.2118, 0.7503], ["F", "18f", 0.0062, 0.3239, 0.7514], ["F", "18f", 0.0752, 0.2032, 0.8962], ["F", "18f", 0.0826, 0.2096, 0.6069], ["F", "18f", 0.1057, 0.2166, 0.2525]], "relaxed_in": "optB86b-vdW", "starting_structure": "a measured one from the Crystallography Open Database", "before_relaxation": {"space_group": "R-3", "cell": {"a": 13.29, "c": 8.91}, "sites": [["Li", "18f", 0.0163, 0.2073, 0.0849], ["Li", "18f", 0.0215, 0.2154, 0.4184], ["Be", "18f", 0.0155, 0.2117, 0.7507], ["F", "18f", 0.0059, 0.3232, 0.7514], ["F", "18f", 0.075, 0.2035, 0.8959], ["F", "18f", 0.0818, 0.2092, 0.6077], ["F", "18f", 0.1058, 0.2163, 0.2519]]}}, "values": {"volume_Å3_per_atom": 11.02, "density_g_per_cm3": 2.13, "formation_energy_eV_per_atom": -3.228, "band_gap_eV": 7.67, "least_direct_gap_eV": 7.67, "magnetic_order": "none"}, "measured": ["Measured at an unlisted temperature: a = 13.290 Å and c = 8.910 Å (Burns and Gordon, Acta Crystallographica 20, 135, 1966; COD 2310361). The relaxed volume is 1.9% larger. In the measured cell, the relaxed fractional coordinates put every atom within 0.02 Å of its measured place."], "notes_on_the_results": {"notes": ["Relaxed Li₂BeF₄: space group R-3, 42 atoms in the primitive cell, 11.02 Å³ per atom, 2.13 g/cm³", "Neighbours: Li1 and Li2 have 4 F at 1.86 to 1.90 Å [LiF₄ tetrahedron, angles 104 to 118°]. Be has 4 F (3 at 1.57 and 1 at 1.58 Å) [BeF₄ tetrahedron]. F1, F2, F3 and F4 have 1 Be at 1.57 to 1.58 Å and 2 Li at 1.86 to 1.90 Å. The shortest Li–Be distance is 2.97 Å, Li–Li 2.99 Å and Be–Be 4.00 Å.", "Formation energy: −3.228 eV per atom, from bcc Li (space group Im-3m), hcp Be (space group P6_3/mmc) and F₂ molecules.", "Magnetism: no moments survive from a start with parallel spins.", "Band gap (optB86b-vdW): 7.67 eV, direct, at Γ. The valence bands are as high at a point near k = (0.07, 0, 0.27), to within 0.01 eV. Here k is in the reciprocal axes of the conventional cell."]}, "run_times": {"this_calculation": ["The learned potential PET-MAD, first guess at the structure, which DFT may not use (42 atoms): 11 s on 4 vCPUs (AMD EPYC).", "VASP, optB86b-vdW single point, 2 runs (42 atoms): 1.9 min (3×3×3 k-mesh, spin-polarised, light settings) and 3.6 min (54 k-points) on 32 vCPUs.", "The learned potential PET-OMat, finite-difference Hessian to precondition DFT's relaxation (42 atoms): 13 s on 4 vCPUs (AMD EPYC).", "VASP, optB86b-vdW relaxation (42 atoms, 3×3×3 k-mesh, 3 steps): 5.4 min on 32 vCPUs (Intel Xeon).", "VASP, optB86b-vdW single point with band energies (42 atoms, 3×3×3 k-mesh, bands at 69 k-points): 12 min on 32 vCPUs (Intel Xeon).", "Together these used 12 vCPU-hours."]}}